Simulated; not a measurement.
{"formula": "SrY2S4", "space_group": "Pnma", "property": "Seebeck coefficient against doping and temperature", "of": {"carriers": "holes"}, "method": {"name": "Boltzmann equation at a constant relaxation time, on r²SCAN's bands with spin–orbit coupling", "program": "The DFT code and BoltzTraP2 26.3.1", "known_error": "In our only tests with gaps over 1 eV in r²SCAN, on three oxides and TiCoSb, whose gaps reach 2.2 eV, it fell short of all 14 measured coefficients, typically by a third. Our checks add no k-points between the lines that a note describes, so a value can occasionally be off by several times what they show, above all where many bands cross near an edge, as in a supercell."}, "notes": ["Each mass is that of one parabolic band with as many holes and the same conductivity or Seebeck coefficient.", "The values without an axis are for grains of all orientations side by side.", "While one sign of carrier conducts, the coefficient depends on how the relaxation time changes with energy, and not on its length. The second set of values has scattering in proportion to the density of states, which in doped crystals missed measurements by more, nearly always falling short, and sometimes had the wrong sign.", "The highest power factor is sought among the dopings of 10¹⁷ to 10²¹ per cm³ that give the coefficient the carriers' own sign, and leave the Fermi level within 0.5 eV of the gap.", "Doping only moves the Fermi level in the static crystal's bands, which is crude at 10²¹ per cm³. Phonon drag and polarons are left out, and whether the crystal can be so doped or so heated isn't calculated.", "The remaining notes are on the crystal's structure and ground state.", "The gap in r²SCAN is typically 20 to 30% too narrow, by our tests."], "values": {"net_doping_per_cm3": [1e+18, 1e+19, 1e+20, 1e+21], "seebeck_coefficient_microvolt_per_K": {"300 K": [517, 321, 139, 47], "600 K": [615, 417, 228, 91], "900 K": [682, 484, 291, 130]}, "seebeck_coefficient_with_scattering_by_density_of_states_microvolt_per_K": {"300 K": [474, 278, 95, -6], "600 K": [552, 354, 162, 16], "900 K": [606, 408, 213, 48]}, "seebeck_coefficient_by_axis_microvolt_per_K": {"a": {"300 K": [510, 313, 130, 28], "600 K": [595, 397, 205, 52], "900 K": [647, 449, 254, 79]}, "b": {"300 K": [556, 359, 172, 78], "600 K": [672, 474, 283, 140], "900 K": [747, 549, 354, 181]}, "c": {"300 K": [517, 320, 141, 46], "600 K": [621, 423, 235, 97], "900 K": [690, 492, 299, 137]}}, "conductivity_over_relaxation_time_1e18_per_ohm_m_s": {"300 K": [0.028, 0.28, 2.6, 16], "600 K": [0.022, 0.22, 2.1, 14], "900 K": [0.018, 0.18, 1.7, 13]}, "conductivity_over_relaxation_time_by_axis_1e18_per_ohm_m_s": {"a": {"300 K": [0.055, 0.54, 4.8, 22], "600 K": [0.04, 0.39, 3.6, 19], "900 K": [0.028, 0.27, 2.6, 15]}, "b": {"300 K": [0.011, 0.11, 1.2, 14], "600 K": [0.013, 0.13, 1.3, 14], "900 K": [0.013, 0.13, 1.3, 14]}, "c": {"300 K": [0.018, 0.18, 1.6, 11], "600 K": [0.015, 0.15, 1.4, 10], "900 K": [0.012, 0.12, 1.2, 9.2]}}, "fermi_level_below_the_valence_band_top_eV": {"300 K": [-0.1, -0.03, 0.04, 0.22], "600 K": [-0.25, -0.13, 0.0, 0.19], "900 K": [-0.44, -0.26, -0.07, 0.16]}, "conductivity_mass_in_electron_masses": {"300 K": [1.0, 1.0, 1.1, 1.8], "600 K": [1.3, 1.3, 1.3, 2.0], "900 K": [1.6, 1.6, 1.7, 2.2]}, "seebeck_mass_in_electron_masses": {"300 K": [1.2, 1.2, 1.2, 1.6], "600 K": [1.3, 1.3, 1.3, 1.6], "900 K": [1.4, 1.4, 1.5, 1.7]}, "highest_power_factor_over_relaxation_time_1e10_W_per_m_K2_s": {"300 K": 5.0, "600 K": 13, "900 K": 22}, "doping_at_that_power_factor_per_cm3": {"300 K": 8e+19, "600 K": 4e+20, "900 K": 7e+20}, "seebeck_coefficient_at_that_power_factor_microvolt_per_K": {"300 K": 153, "600 K": 139, "900 K": 150}, "gap_of_these_bands_eV": 2.23}, "structure": {"cell": {"a": 12.039, "b": 3.992, "c": 14.347}, "sites": [["Sr", "4c", 0.2419, 0.25, 0.162], ["Y", "4c", 0.0666, 0.25, 0.3894], ["Y", "4c", 0.0817, 0.25, 0.8994], ["S", "4c", 0.0866, 0.25, 0.578], ["S", "4c", 0.2933, 0.25, 0.8257], ["S", "4c", 0.3707, 0.25, 0.5275], ["S", "4c", 0.4763, 0.25, 0.2842]], "relaxed_in": "r²SCAN", "starting_structure": "a calculated one from the Materials Project"}, "ground_state": {"method": "r²SCAN", "program": "dft", "energy_above_hull_meV_per_atom": 0, "magnetic_order": "none"}, "notes_on_the_results": {"notes": ["The bands have a gap of 2.23 eV, against a gap of 2.23 eV without spin–orbit coupling.", "The sums count the calculated bands' states within 1.2 eV of the band edges, with BoltzTraP2's limit on the Fermi function's argument (fd._FD_XMAX) set to 60. For the second set, our script finds the mean squared velocity at each energy in bins of 0.005 meV, on up to eight randomly shifted k-meshes.", "BoltzTraP2 interpolated the bands from 351 k-points that symmetry leaves distinct, and misses further points near the edges by about 1 meV. The crystal's lattice planes lie up to 14.3 Å apart, so each k-point near a band edge was put on a line of 16 across the zone, at right angles to those planes. As a check, the sums were repeated with lines of half as many, and with a Fourier series that is smoother from one line to the next, each time with other random shifts. That changes the given tables of Seebeck coefficients and conductivities by 3% or less, with a coefficient's size taken as at least 86 μV/K and at most 500."]}, "run_times": {"this_property": ["r²SCAN+SOC single point with band energies, 3 runs (28 atoms, 12 k-points): from 44 s (bands at 20 k-points) to 1.9 min (bands at 72 k-points) on 16 vCPUs (AMD EPYC), summing to 4.0 min.", "r²SCAN+SOC single point with band energies, 2 runs (28 atoms, 12 k-points, bands at 118 k-points): 5.6 to 6.3 min each on 16 vCPUs (Intel Xeon).", "BoltzTraP2, band interpolation and Boltzmann transport, 3 runs (28 atoms, 27 bands): from 9 s (186 irreducible k-points) to 18 s (351 irreducible k-points) on 4 vCPUs (AMD EPYC), summing to 43 s.", "Together these used 4.3 vCPU-hours."]}}